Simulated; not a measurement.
{"step": "Ru(EtCp)(dmpd)* → Ru(CH3C(CH)CHC(CH2)CH3)(EtCp)* + H*", "covered_by": "O*, 10 in the cell, or 5.9 a nm²", "abbreviations": {"dmpd": "2,4-dimethylpentadienyl, C7H11", "EtCp": "ethylcyclopentadienyl, C7H9"}, "face": "Ru(10-15)", "about": "Part of a network of reactions for the thermal atomic layer deposition of Ru on itself. The slab was cut from the crystal at rev-vdW-DF2's lattice (a = 2.711, c = 4.276 Å), and is 7.2 Å thick, with its lowest 50% of atoms held. It has narrow (0001) terraces, between steps of both close-packed sorts. In rev-vdW-DF2's tests of this slab with Cl, CO and an adatom, a finer k-mesh than the energies' moved an energy of adsorption by up to 0.01 eV (0.6%), a wider cell (where the site was the same) by 0.01 eV (0.6%), and more held layers by 0.13 eV (7.0%), where the percentages are of those energies' mean size.", "method": "Plane-wave PAW DFT in our DFT code. rev-vdW-DF2 made the structures and vibrations, from starts that learned potentials proposed, and r²SCAN+rVV10, optB88-vdW and RPBE are single points on those structures. optB88-vdW is close kin to rev-vdW-DF2, so their agreement shows little. RPBE has no dispersion, so it binds large fragments too weakly, to the slab and to each other. A star marks what is adsorbed. Energies are electronic, with no zero-point energy unless they say so. PET-MAD ran with D3 dispersion. The slab is Ru100, with its lowest 50 atoms held, in a cell of 1.69 nm² by 25 Å, with a dipole correction. Its k-mesh is 2×2 shifted for structures and 2×2 shifted for energies, which are extrapolated from a Gaussian smearing of 0.2 eV. Each energy had a search for lower electronic states. rev-vdW-DF2's also tested for a magnet, and the other methods have spin only where it found one. In a bond or a structure the slab's atoms are marked (s) and the layer's (l), and z is from the slab's highest atom under the layer alone. Atoms count as bonded within 1.22 times the sum of their covalent radii plus 0.1 Å, and hollows of different stacking aren't told apart. Wavenumbers are with the slab held still, so by the reduced mass the stretch of a bond to one of its atoms is too low, by up to about half where that atom is much the lighter. The layer is held still too, so the stretch of a heavy atom's bond to one of its light atoms can be several times too low. The layer's copies are spectators, and whatever the equation names is added to them. Every structure has that same count, which stay whole on the slab but are arranged anew, and its energy is taken against the layer alone, as its own search arranged it, which needn't be the lowest way. What is added can squeeze the spectators into the rest of a small cell, which can cost more than on a wide face at this coverage. Only a metal atom that is added, bare or in a complex, may bond to spectators, and not if one of its ligands is their like. Any other bond to one counts as another species, and so as another step. Whether such a layer would form, or last at a process's temperature, isn't tested here. Each reactant and product is at its lowest found, in a cell of its own with the whole layer. But Ru(EtCp)(dmpd)* was sought by landing the free molecule, so a lower form may lie behind a barrier. A path may pass through such a form, and the values still count from the given one.", "the_layer_alone_in_rev-vdW-DF2": {"copies_by_their_bonds": {"O to 3 Ru": 8, "O to 2 Ru": 2}}, "search": "The learned potential PET-MAD began 18 scans and 40 guesses with the bonds half made, tried tops in 80 further arrangements of the spectators, and refined the lowest. A further search put DFT's top on the clean face among the spectators. Another search began from a low pose of Ru(EtCp)(dmpd)* that DFT had relaxed. DFT tried only the lowest few paths, and a lower one may exist. Moves between sites, of the spectators too, are taken to be faster than the step.", "known_errors": ["Against 15 barriers of small molecules on Ru, Rh, Ir and NiAl, derived from measurements (three are those of functionals that match molecular beams, one of them RPBE), the mean absolute error was 0.41 eV (46% of the mean size) in rev-vdW-DF2, 0.50 (55%) in r²SCAN+rVV10, 0.35 (39%) in optB88-vdW and 0.16 (18%) in RPBE. On average rev-vdW-DF2 put the 7 from the gas 0.56 eV (77%) too low, the 5 splittings on the surface 0.29 eV (31%) too low and the 3 recombinations 0.28 eV (22%) too high. In rev-vdW-DF2, 29 differences between them of over 0.2 eV (0.87 on average) were 58% off, and 86% had the right sign. So rev-vdW-DF2 missed our pass mark (0.2 eV and 25%, with differences under 50% off and 85% right in sign). RPBE met it. Trends between faces are barely tested. No measured case had a halogen, a precursor or a large ligand, or was on Mo or a silicide.", "In all 26 whole reactions that were checked against tabulated enthalpies (of metal halides, carbonyls and RuO₄), all four methods put the way from the gaseous precursor to the film too far uphill, by a mean 1.6 to 1.9 eV a molecule (47% to 57% of the mean size). Their spread doesn't show this error, and how it's shared among the steps is unknown.", "That check is of clean faces. Among spectators only two values were checked, water's binding among O on Ru and CO's barrier to burning among O on Rh (with 0.44 of a layer, against the measured 0.5), and the mean absolute error was 0.18 eV (20% of the mean size) in rev-vdW-DF2, 0.33 (37%) in r²SCAN+rVV10, 0.18 (21%) in optB88-vdW and 0.27 (30%) in RPBE. These are too few for a pass.", "A lower arrangement may exist. A fragment that is no step's reactant has seldom had such a start.", "Of 161 random states and tops on covered faces, a search twice as long from another seed found one lower by over 0.1 eV for 29 (18%), by 1.12 eV at most, and only a higher one for 25. It found one for 1 of the 2 that had none.", "In 14 random cases with no spin in the narrower cells, VASP's r²SCAN+rVV10 gave the saddles' heights over their two ends within 0.008 eV of this program's on average (1.0% of their mean size), and 0.04 eV at worst."], "outcome": "The top is a saddle that was converged on DFT's forces, with a negative curvature along its mode. DFT relaxations from its two sides gave the structures before and after it. Those could stop at 0.05 eV/Å, so either may be a shelf and no true minimum.", "top_above_the_reactants_eV": {"covered": {"rev-vdW-DF2": 0.5, "r²SCAN+rVV10": 0.55, "optB88-vdW": 0.55, "RPBE": 0.51, "range": "0.05 eV, 9% of their mean size (0.05 eV without RPBE)"}, "clean": {"r²SCAN+rVV10": 0.36, "optB88-vdW": 0.38, "RPBE": 0.37}}, "top_above_the_free_molecule_eV": {"covered": {"rev-vdW-DF2": -2.62, "r²SCAN+rVV10": -2.93, "optB88-vdW": -2.81, "RPBE": 0.15, "range": "3.08 eV, 145% of their mean size (0.31 eV without RPBE)", "signs": "differ, but only by RPBE's"}, "clean": {"rev-vdW-DF2": -3.8, "r²SCAN+rVV10": -4.34, "optB88-vdW": -3.79, "RPBE": -1.17}}, "rise_of_the_top_from_the_clean_face_eV": {"rev-vdW-DF2": 1.18, "r²SCAN+rVV10": 1.42, "optB88-vdW": 0.98, "RPBE": 1.32, "range": "0.44 eV, 36% of their mean size (0.44 eV without RPBE)", "signs": "agree"}, "entrance": "PET-MAD pressed the molecule through the layer onto the slab and lifted it off in several ways, and DFT relaxed only the highest point of the lowest one or two, with the height of its centre held and springs that keep its bonds from stretching far, which can raise it. A point whose layer then moved by over 0.8 Å is passed over, so the easiest way in may be lower. It lay 2.6 Å from the slab, and at -0.72 eV against the free molecule in rev-vdW-DF2. So no clear barrier over the gas was seen, but the potential may hide one further in.", "rates": {"about": "By transition-state theory, at kT/h over the highest in free energy of the top and the two sides, with no tunnelling, diffusion or count of equivalent paths. Where two fragments meet, a constant is per site, and is to be multiplied by both coverages. The adsorbate's atoms vibrate harmonically on a rigid slab, with imaginary modes and those under 50 cm⁻¹ raised to that, which understates the entropy of what is loosely bound. They leave out the layer's own vibrations and the entropy of its arrangements. The products apart have no energy here, so no rise to them is counted.", "°C": [200, 300, 400], "forward": {"rev-vdW-DF2_zero_point_change_to_the_top_eV": -0.11, "rev-vdW-DF2_prefactor_over_the_top_at_300_°C_per_s": "1.0e+13", "log10_rate_constant_per_s": {"rev-vdW-DF2": [8.8, 9.6, 10.2], "r²SCAN+rVV10": [8.3, 9.1, 9.8], "optB88-vdW": [8.3, 9.2, 9.8], "RPBE": [8.7, 9.5, 10.1], "range": [0.5, 0.5, 0.4], "range_without_RPBE": [0.5, 0.5, 0.4]}}, "from_the_gas": {"about": "Of an ideal gas that is trapped at every collision, and then either leaves or takes this step, on 15 sites a nm². It assumes a free way to where the path begins, which may be a ready hole in the layer, so the real chance may be orders of magnitude lower.", "collisions_per_site_and_s_at_10_Pa": [4700.0, 4300.0, 4000.0], "log10_chance_per_collision_if_the_way_in_is_free": {"rev-vdW-DF2": [0.0, 0.0, 0.0], "r²SCAN+rVV10": [0.0, 0.0, 0.0], "optB88-vdW": [0.0, 0.0, 0.0], "RPBE": [-6.5, -6.2, -6.0], "range": [6.5, 6.2, 6.0], "range_without_RPBE": [0.0, 0.0, 0.0]}}}, "in_rev-vdW-DF2": {"apart": {"Ru(EtCp)(dmpd)*": "Ru to 3 Ru; C to 1 Ru (×4)"}, "along_the_path": {"before": {"eV_against_the_top_on_the_structures_mesh": -0.49, "parting_C13–H14_Å": 1.1, "bonded": "Ru to 3 Ru; C to 1 Ru (×4)"}, "top": {"eV_against_the_top_on_the_structures_mesh": 0.0, "parting_C13–H14_Å": 1.61, "bonded": "Ru to 3 Ru; C to 1 Ru (×4); H to 1 Ru"}, "after": {"eV_against_the_top_on_the_structures_mesh": -0.49, "parting_C13–H14_Å": 2.4, "bonded": "Ru to 3 Ru; C to 1 Ru (×4); H to 2 Ru"}}, "at_the_top": {"bonds_to_the_slab_Å": {"Ru1–Ru(s)": [2.5, 2.62, 2.95], "C2–Ru(s)": [2.2], "C10–Ru(s)": [2.16], "C12–Ru(s)": [2.37], "C13–Ru(s)": [2.11], "H14–Ru(s)": [1.66]}, "own_bonds_Å": {"C2–C5": 1.43, "C5–C6": 1.51, "C5–C10": 1.45, "C10–C12": 1.44, "Ru1–C13": 2.1, "C12–C13": 1.48, "C12–C16": 1.52, "C20–C24": 1.54, "Ru1–C27": 2.26, "C24–C27": 1.5, "Ru1–C28": 2.24, "C27–C28": 1.43, "Ru1–C30": 2.17, "C28–C30": 1.43, "Ru1–C32": 2.19, "C30–C32": 1.44, "Ru1–C34": 2.23, "C27–C34": 1.44, "C32–C34": 1.42}, "bader_charge_e": 0.22, "bader_charges_e": {"Ru1": 0.47, "C2": -0.14, "C5": -0.05, "C6": 0.02, "C10": -0.13, "C12": -0.08, "C13": -0.27, "C16": 0.02, "C20": 0.03, "C24": 0.06, "C27": -0.07, "C28": -0.09, "C30": -0.09, "C32": -0.08, "C34": -0.1}, "work_function_eV": {"the_layer_alone": 5.87, "with_it": 4.6}, "wavenumbers_cm-1": "761i 40 51 69 76 81 103 110 121 146 152 158 170 174 211 217 237 239 280 319 332 339 360 365 372 393 406 432 448 518 550 562 579 595 645 673 743 771 778 785 811 821 852 859 882 886 893 897 960 960 973 982 986 999 1010 1015 1018 1028 1036 1045 1127 1161 1193 1217 1222 1245 1290 1294 1333 1343 1347 1351 1353 1365 1381 1395 1412 1422 1432 1440 1443 1445 1446 1460 1461 1849 2920 2928 2937 2943 2947 2974 2984 2984 3017 3021 3024 3026 3037 3057 3065 3125 3127 3131 3148", "to_the_nearest_spectators_Å": ["H9–O(l) 2.26", "H14–O(l) 2.31", "H25–O(l) 2.42"], "structure_Å": "Ru1 0.00 0.00 1.51; C2 0.69 -6.06 1.93; H3 -0.39 -6.19 1.83; H4 1.21 -6.88 2.43; C5 1.25 -4.76 2.08; C6 2.64 -4.64 2.66; H7 3.22 -3.84 2.17; H8 2.53 -4.36 3.72; H9 3.20 -5.58 2.60; C10 0.61 -3.48 1.87; H11 1.28 -2.62 1.98; C12 -0.79 -3.14 1.83; C13 -1.18 -1.71 1.83; H14 -2.38 -1.45 0.78; H15 -2.01 -1.51 2.52; C16 -1.87 -4.12 2.27; H17 -2.84 -3.61 2.31; H18 -1.62 -4.52 3.27; H19 -1.99 -4.97 1.59; C20 3.88 0.16 4.07; H21 4.19 1.03 3.48; H22 3.55 0.52 5.06; H23 4.76 -0.48 4.20; C24 2.76 -0.61 3.36; H25 3.14 -0.96 2.38; H26 2.49 -1.51 3.94; C27 1.53 0.22 3.17; C28 0.24 0.01 3.74; H29 -0.02 -0.85 4.36; C30 -0.65 1.04 3.31; H31 -1.70 1.16 3.56; C32 0.12 1.95 2.49; H33 -0.25 2.87 2.04; C34 1.45 1.44 2.41; H35 2.28 1.90 1.87; Ru(s) 0.18 0.77 -0.99; Ru(s) -2.23 1.08 -0.09; Ru(s) -1.09 -1.38 -0.26; Ru(s) 1.50 -6.10 -0.12; Ru(s) 0.20 -3.79 -0.22; O(l) 3.17 -6.84 0.72; O(l) -3.95 -3.05 0.23; O(l) 5.22 -1.15 1.17"}}, "run_times": ["a search for a fragment's layers with the learned potential PET-MAD (140 atoms): 4,876 s on 16 vCPUs (AMD EPYC).", "anneals by molecular dynamics, and relaxations with a learned potential, and not DFT (110 atoms): 48 s on one shared H100.", "relaxations with a learned potential, and not DFT (110 atoms): 1 s on one shared H100.", "rev-vdW-DF2 relaxation of a slab in our DFT code, 5 runs (110 atoms): 116 to 188 s each on 16 vCPUs (AMD EPYC).", "rev-vdW-DF2 single point on a slab in our DFT code, with a search for lower electronic states, 4 runs (110 to 145 atoms): 81 to 1,042 s each on 16 vCPUs (AMD EPYC).", "a search for a fragment's poses with the learned potential PET-MAD (135 atoms): 2,777 s on 16 vCPUs (AMD EPYC).", "a search for a step's saddles with the learned potential PET-MAD, 5 runs (135 to 145 atoms): 625 to 2,837 s each on 16 vCPUs (AMD EPYC, Intel Xeon).", "a search for a fragment's poses among spectators with the learned potential PET-MAD (145 atoms): 1,449 s on 16 vCPUs (AMD EPYC).", "rev-vdW-DF2 search for a saddle and its ends in our DFT code, with the learned potential PET-MAD choosing the steps, 5 runs (145 atoms): 979 to 2,547 s each on 16 vCPUs (AMD EPYC, Intel Xeon).", "r²SCAN+rVV10 single point on a slab in our DFT code, with a search for lower electronic states, 2 runs (110 to 145 atoms): 335 to 652 s each on 16 vCPUs (AMD EPYC, Intel Xeon).", "optB88-vdW single point on a slab in our DFT code, with a search for lower electronic states, 2 runs (110 to 145 atoms): 96 to 144 s each on 16 vCPUs (AMD EPYC, Intel Xeon).", "RPBE single point on a slab in our DFT code, with a search for lower electronic states, 2 runs (110 to 145 atoms): 61 to 142 s each on 16 vCPUs (AMD EPYC, Intel Xeon).", "rev-vdW-DF2 force constants of an adsorbate by finite differences in our DFT code, 6 runs (145 atoms): 1,352 to 2,274 s each on 16 vCPUs (AMD EPYC, Intel Xeon)."]}